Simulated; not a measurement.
{"fragment": "HI", "formula": "HI", "face": "δ-Ni₂Si(100)", "about": "Part of a network of reactions for the thermal atomic layer deposition of Ni2Si on itself. The slab was cut from the crystal at rev-vdW-DF2's lattice (a = 5.016, b = 3.715, c = 7.040 Å), and is 6.9 Å thick, with its lowest 44% of atoms held and Ni outermost. In rev-vdW-DF2 it had the lowest surface energy, by only 1 to 3%, of 57 endings of 9 low-index faces that aren't polar, each in its smallest cell, at chemical potentials midway between those of the film's equilibria with its two neighbouring solids. In rev-vdW-DF2's tests of this slab with Cl, CO and an adatom, a finer k-mesh than the energies' moved an energy of adsorption by up to 0.007 eV (0.5%), a wider cell (where the site was the same) by 0.009 eV (0.7%), and more held layers by 0.07 eV (5.0%), where the percentages are of those energies' mean size. The film is taken to be this form of the crystal, though it may grow in another, or be amorphous.", "method": "Plane-wave PAW DFT. rev-vdW-DF2 made the structures and vibrations, from starts that learned potentials proposed, and r²SCAN+rVV10, optB88-vdW and RPBE are single points on those structures. optB88-vdW is close kin to rev-vdW-DF2, so their agreement shows little, and RPBE has no dispersion, so it binds large fragments too weakly. A star marks what is adsorbed. Each fragment is alone in its cell on a clean face, where a film that grows is crowded and rough. Energies are electronic, with no zero-point energy unless they say so. The slab is Ni48Si24, with its lowest 32 atoms held, in a cell of 1.05 nm² by 22.5 Å, with a dipole correction. Its k-mesh is 2×2 shifted for structures and 3×3 for energies, which are extrapolated from a Gaussian smearing of 0.2 eV. Each energy had a search for lower electronic states. rev-vdW-DF2's also tested for a magnet, and the other methods have spin only where it found one. Free molecules and solids were relaxed in rev-vdW-DF2 too, in cells and meshes of their own, and each method has one cutoff for them and the slab. Atoms count as bonded within 1.22 times the sum of their covalent radii plus 0.1 Å, and hollows of different stacking aren't told apart. Wavenumbers are with the slab held still, so by the reduced mass the stretch of a bond to one of its atoms is too low, by up to about half where that atom is much the lighter.", "search": "The learned potential PET-MAD relaxed 32 starts, which were made by docking it at random sites. It then tried 16 changes to the lowest. Another learned potential relaxed 48 more starts. DFT relaxed 5 of the proposed structures.", "known_errors": ["Against 9 binding energies of H, O and small molecules on Ru, Rh and Ir, derived from measurements, the mean absolute error was 0.33 eV (29% of the mean size) in rev-vdW-DF2, 0.49 (43%) in r²SCAN+rVV10, 0.33 (29%) in optB88-vdW and 0.29 (25%) in RPBE. In rev-vdW-DF2, all of them were too strong. RPBE's error is mostly that of NH₃ and two alkanes, which it binds too weakly or not at all. In rev-vdW-DF2, 7 differences between them of over 0.2 eV (0.61 on average) were 25% off, and 100% had the right sign. So rev-vdW-DF2 missed our pass mark (0.2 eV and 25%, with differences under 50% off and 85% right in sign). Trends between faces are barely tested. No measured case had a halogen, a precursor or a large ligand, or was on Mo or a compound.", "A random 75 early fragments were searched again, about three times as hard and from another seed. In rev-vdW-DF2 that found a state over 0.1 eV lower (3% of a mean formation energy) in 6 of them, by at most 0.8 eV. The larger ones among them had had about 50 to 65 starts on PET-MAD, where later ones have 112."], "first_starts_that_became_something_else_on_PET-MAD": {"H* + I*": 21}, "adsorption_energy_eV": {"reaction": "HI(g) → HI*", "rev-vdW-DF2": -0.76, "r²SCAN+rVV10": -0.87, "optB88-vdW": -0.77, "RPBE": -0.33, "range": "0.54 eV, 79% of their mean size (0.11 eV without RPBE)", "signs": "agree"}, "desorption": {"about": "Whole, by detailed balance with an ideal gas, assuming that every collision sticks with no barrier, on 15 sites a nm². It may react sooner. The adsorbate's atoms vibrate harmonically on a rigid slab, with imaginary modes and those under 50 cm⁻¹ raised to that, which understates the entropy of what is loosely bound.", "°C": [200, 300, 400], "rev-vdW-DF2_zero_point_change_on_adsorbing_eV": 0.03, "free_energy_of_adsorption_at_10_Pa_eV": {"rev-vdW-DF2": [0.3, 0.51, 0.72], "r²SCAN+rVV10": [0.19, 0.4, 0.61], "optB88-vdW": [0.29, 0.5, 0.71], "RPBE": [0.73, 0.95, 1.15]}, "log10_rate_constant_per_s": {"rev-vdW-DF2": [7.0, 8.3, 9.1], "r²SCAN+rVV10": [5.9, 7.3, 8.3], "optB88-vdW": [7.0, 8.3, 9.1], "RPBE": [11.7, 12.1, 12.4], "range": [5.8, 4.8, 4.1], "range_without_RPBE": [1.1, 1.0, 0.8]}}, "in_rev-vdW-DF2": {"bonded": "I to 1 Ni", "bonds_to_the_slab_Å": {"I1–Ni(s)": [2.53]}, "own_bonds_Å": {"I1–H2": 1.65}, "bader_charge_e": 0.11, "bader_charges_e": {"I1": 0.17, "H2": -0.06}, "work_function_eV": {"clean": 4.95, "with_it": 4.36}, "d_band_centre_of_the_bonded_atoms_when_clean_eV": -1.33, "largest_move_of_a_slab_atom_Å": 0.08, "wavenumbers_cm-1": "20 22 95 97 417 2070", "poses_and_their_eV_above_it_on_the_structures_mesh": [["I to 1 Ni", 0.0], ["I to 2 Ni", 0.01], ["I to 2 Ni", 0.04]], "structure_Å": "I1 0.00 0.00 2.60; H2 -1.07 -1.14 3.11; Ni(s) -0.10 -0.09 0.07"}, "run_times": ["a search for a fragment's poses with the learned potential PET-MAD (74 atoms): 146 s on 16 vCPUs (AMD EPYC).", "relaxations with a learned potential, and not DFT (74 atoms): 7 s on one shared H100.", "rev-vdW-DF2 relaxation of a slab, 6 runs (72 to 74 atoms): 23 to 246 s each on 16 vCPUs (AMD EPYC, Intel Xeon).", "rev-vdW-DF2 single point on a slab, with a search for lower electronic states, 3 runs (72 to 74 atoms): 21 to 872 s each on 16 vCPUs (AMD EPYC, Intel Xeon).", "r²SCAN+rVV10 single point on a slab, with a search for lower electronic states, 2 runs (72 to 74 atoms): 89 to 104 s each on 16 vCPUs (AMD EPYC).", "optB88-vdW single point on a slab, with a search for lower electronic states, 2 runs (72 to 74 atoms): 32 to 43 s each on 16 vCPUs (AMD EPYC).", "RPBE single point on a slab, with a search for lower electronic states, 2 runs (72 to 74 atoms): 26 to 30 s each on 16 vCPUs (AMD EPYC).", "rev-vdW-DF2 force constants of an adsorbate by finite differences in the DFT code (74 atoms): 109 s on 16 vCPUs (AMD EPYC)."]}